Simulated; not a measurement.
{"formula": "V4O7F5", "space_group": "P1", "property": "magnetic ground state among collinear orders", "method": {"name": "r²SCAN+U (U = 1 eV on V)", "program": "dft", "known_error": "On oxides and halides with a U in our tests, it told rightly whether a magnet has a net moment or is an antiferromagnet in 158 of 184, missed measured ordered moments by 0.3 μB on average, and gave an order to 10 of 11 that really have none. Its competing phases and elements may have used any of our builds. Put on one zero, their energies agreed within 0.13 meV per atom in nine of ten, but about one magnetic run in fifty ended in another state."}, "notes": ["The moments are spins alone, and a site's is that within a sphere whose radius is about 0.4 of its atom's shortest bond.", "A label such as V4 counts that element's sites, in the structure's order.", "A U can give moments to a compound with one d electron that really has none, as it does the metal SrVO₃, and VO₂, whose ions really pair."], "caution": "Some of these results are doubtful; see the notes after them.", "structure": {"cell": {"a": 5.078, "b": 5.23, "c": 8.812, "alpha": 105.98, "beta": 90.01, "gamma": 118.62}, "sites": [["V", "1a", 0, 0, 0], ["V", "1a", 0.2097, 0.4988, 0.7867], ["V", "1a", 0.4952, -0.0051, 0.5065], ["V", "1a", 0.7622, 0.5656, 0.2662], ["O", "1a", 0.1875, 0.8014, 0.3729], ["O", "1a", 0.198, 0.8123, 0.9438], ["O", "1a", 0.2257, 0.3126, 0.9126], ["O", "1a", 0.6768, 0.8032, 0.4516], ["O", "1a", 0.7022, 0.8022, 0.866], ["O", "1a", 0.8124, 0.7839, 0.1544], ["O", "1a", 0.8583, 0.3066, 0.7039], ["F", "1a", 0.3155, 0.8264, 0.6638], ["F", "1a", 0.3424, 0.2872, 0.204], ["F", "1a", 0.3559, 0.3251, 0.6185], ["F", "1a", 0.7217, 0.3029, 0.4158], ["F", "1a", 0.845, 0.2766, 0.1199]], "relaxed_in": "r²SCAN+U (U = 1 eV on V)", "starting_structure": "a calculated one from the Alexandria database"}, "values": {"magnetic_order": "antiferromagnetic", "kind_of_order_is_decided_in_this_method": true, "net_moment_μB_per_formula_unit": 0.0, "site_moments_μB": {"V4": [0.7, -0.7], "O6": [0.1, -0.1]}, "list_of_orders": [{"order": "the ground state's order (spins opposed in all of the V4–V4 pairs at 5.08 Å, none at 5.23 Å, all at 5.26 Å and none at 8.81 Å)", "energy_meV_per_magnetic_atom": -2.1}, {"order": "spins opposed in all of the V4–V4 pairs at 5.08 Å, none at 5.23 Å, all at 5.26 Å and all at 8.81 Å", "energy_meV_per_magnetic_atom": -2.0}, {"order": "spins opposed in all of the V4–V4 pairs at 5.08 Å, all at 5.23 Å, none at 5.26 Å and none at 8.81 Å", "energy_meV_per_magnetic_atom": -2.0}, {"order": "spins opposed in all of the V4–V4 pairs at 5.08 Å, all at 5.23 Å, none at 5.26 Å and all at 8.81 Å", "energy_meV_per_magnetic_atom": -1.9}, {"order": "parallel spins", "energy_meV_per_magnetic_atom": 0}]}, "ground_state": {"method": "r²SCAN+U", "program": "dft", "energy_above_hull_meV_per_atom": 7}, "notes_on_the_results": {"notes": ["By their coarse meshes of k-points, the list's energies can be several meV off.", "Spins are opposed in all of the V4–V4 pairs at 5.08 Å and in none at 5.23 Å. The spins form alternating (100) layers, 4.4 Å apart.", "This is the lowest state found from nine collinear starts. The list's distances and energies, per magnetic atom, are from rougher runs with fewer k-points, on the structure relaxed from parallel spins. With the full k-points, and relaxed only where that promised a gain, this state lies 2.1 meV per magnetic atom below parallel spins. Relaxing this order promised next to no gain, so its structure is the one to which the parallel start relaxed. The list leaves out further states, from 0.0 up. The atoms that count as magnetic here are 1/4 of the V.", "The electrons with a U may settle in several states, and this is the lowest that a search found in this cell."]}}